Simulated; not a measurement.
{"material": "amorphous Ta₀.₉Al₀.₁O₂.₄ on GaAs", "family": "amorphous insulators on silicon, germanium and other cubic channels", "design": {"channel": "GaAs", "host": "Ta", "guest": "Al", "share": 0.1, "nitrogen": 0}, "what": "one periodic stack of amorphous Ta₀.₉Al₀.₁O₂.₄ and GaAs(001), with two interfaces", "formula": "Al4Ga48Ta34As40O103", "method": "A stack is periodic, with two abrupt interfaces on GaAs(001), and has no native oxide, interlayer, hydrogen or fixed charge. Both of the channel's faces end in Ga. The insulator has just enough extra anions to take the electrons of the faces' cut bonds. The insulator was melted and quenched between the faces by the learned potential PET-MAD, with every mass set to 25 u, under restraints that keep the channel whole, its back bonds free of anions, the anions apart and the film unpolarised. Then r²SCAN relaxed it for up to about eight steps at one k-point, with the channel's inner planes held, and lined up the two sides by the potentials at their atoms. The insulator's edges are medians over 6 cells of the glass alone, which PET-MAD quenched and r²SCAN relaxed. They are from PBE0 with 1/ε∞ of exact exchange, in one snapshot of PET-MAD's zero-point and 300 K vibrations. The channel's edges are HSE06's at r²SCAN's lattice, with the valence edge raised as spin–orbit coupling raises r²SCAN's. The code is our DFT code, but for the channel's lattice and spin–orbit shift and the glass's ε∞, which are VASP's.", "check_against_measurements": {"summary": "This method failed its check, against internal photoemission from one group on 12 channels and photoemission from seven groups on silicon. Between channels, a change in the insulator's conduction edge over the channel's valence edge was 0.68 eV off (root mean square), where 0.5 was allowed and predicting no change gives 0.70. A change of insulator was 0.69 eV off for electrons, against 0.64, and 0.87 for holes, against 0.92. Without silica, both were about twice as far off as predicting no change. Against internal photoemission, the conduction edges of insulators other than silica lay 0.5 eV too low on silicon, on average, and 0.5 eV too high on germanium. Barriers for holes were 0.7 eV too high on average, and Al₂O₃'s and HfO₂'s on silicon 0.9 to 2.3 eV too high. Nine of the alloy channels weren't compared, SiGe among them. The channel's gap, which the barrier for electrons subtracts, is unchecked, as are the density, the permittivity and the bonds.", "properties": {}}, "caveats": ["The potential feels no long-range field, and it sets where the ions near the interface end up, and so the interface's dipole. Melting eight pairs again in r²SCAN moved their mean barriers by up to 0.7 eV, and the standard errors leave that out.", "A stack has a gap if r²SCAN gives it over 0.3 eV at its one k-point. The others are averaged in, and the mean is unsound if they are the majority.", "By our own rule, a cell is partly crystallised if its cations' strongest Bragg peak is over half a perfect crystal's. Glassy ones have 0.15 to 0.4 of it, and some lie between.", "The hybrid's gaps of these glasses can miss those of real films by about 2 eV either way. Silica's is 9.9 eV against a measured 8.9 (Afanas'ev and Stesmans, 2000)."], "this_stack": {"electron_barrier_ev": 1.155, "hole_barrier_ev": 3.362, "r2scan_gap_at_one_k_point_ev": 1.788}, "mean_of_all_stacks": {"electron_barrier_ev": 1.259, "hole_barrier_ev": 3.256, "percent_with_a_gap": 100.0}, "partly_crystallised": false, "strongest_bragg_peak_of_the_cations": 0.24, "mean_atom_of_the_channel_faces": {"bonds_to_insulator_anions": 2.062, "bonds_to_insulator_cations": 0.125, "bonds_along_the_face": 0.0, "share_with_under_four_bonds": 0.0}, "largest_force_left_ev_angstrom": 0.135, "quench_ps": 13.8, "structure_from_learned_potential": {"lattice_angstrom": [[11.336, 0.0, 0.0], [0.0, 11.336, 0.0], [0.0, 0.0, 31.649]], "sites_fractional": [["Ga", 0.0151, 0.0132, 0.4445], ["Ga", 0.2142, 0.2219, 0.45], ["Ga", 0.0171, 0.5075, 0.4448], ["Ga", 0.2395, 0.7286, 0.4427], ["Ga", 0.5209, 0.0193, 0.4502], ["Ga", 0.742, 0.2303, 0.4385], ["Ga", 0.5234, 0.5148, 0.4529], ["Ga", 0.73, 0.7334, 0.4373], ["As", 0.1236, 0.3669, 0.4024], ["As", 0.3732, 0.1264, 0.4079], ["As", 0.1272, 0.8718, 0.4022], ["As", 0.3797, 0.6123, 0.404], ["As", 0.6184, 0.374, 0.4039], ["As", 0.8773, 0.1161, 0.3979], ["As", 0.6175, 0.8796, 0.4012], ["As", 0.8764, 0.6188, 0.4009], ["Ga", 0.9968, 0.2495, 0.3567], ["Ga", 0.253, 0.9993, 0.3596], ["Ga", 0.0004, 0.7501, 0.3578], ["Ga", 0.2498, 0.4954, 0.3585], ["Ga", 0.4945, 0.2491, 0.3594], ["Ga", 0.7481, 0.9969, 0.3561], ["Ga", 0.4945, 0.7466, 0.3583], ["Ga", 0.7471, 0.4949, 0.358], ["As", 0.125, 0.125, 0.3134], ["As", 0.375, 0.375, 0.3134], ["As", 0.125, 0.625, 0.3134], ["As", 0.375, 0.875, 0.3134], ["As", 0.625, 0.125, 0.3134], ["As", 0.875, 0.375, 0.3134], ["As", 0.625, 0.625, 0.3134], ["As", 0.875, 0.875, 0.3134], ["Ga", 0.0, 0.0, 0.2686], ["Ga", 0.25, 0.25, 0.2686], ["Ga", 0.0, 0.5, 0.2686], ["Ga", 0.25, 0.75, 0.2686], ["Ga", 0.5, 0.0, 0.2686], ["Ga", 0.75, 0.25, 0.2686], ["Ga", 0.5, 0.5, 0.2686], ["Ga", 0.75, 0.75, 0.2686], ["As", 0.125, 0.375, 0.2239], ["As", 0.375, 0.125, 0.2239], ["As", 0.125, 0.875, 0.2239], ["As", 0.375, 0.625, 0.2239], ["As", 0.625, 0.375, 0.2239], ["As", 0.875, 0.125, 0.2239], ["As", 0.625, 0.875, 0.2239], ["As", 0.875, 0.625, 0.2239], ["Ga", 0.0, 0.25, 0.1791], ["Ga", 0.25, 0.0, 0.1791], ["Ga", 0.0, 0.75, 0.1791], ["Ga", 0.25, 0.5, 0.1791], ["Ga", 0.5, 0.25, 0.1791], ["Ga", 0.75, 0.0, 0.1791], ["Ga", 0.5, 0.75, 0.1791], ["Ga", 0.75, 0.5, 0.1791], ["As", 0.125, 0.125, 0.1343], ["As", 0.375, 0.375, 0.1343], ["As", 0.125, 0.625, 0.1343], ["As", 0.375, 0.875, 0.1343], ["As", 0.625, 0.125, 0.1343], ["As", 0.875, 0.375, 0.1343], ["As", 0.625, 0.625, 0.1343], ["As", 0.875, 0.875, 0.1343], ["Ga", 0.0012, 0.0126, 0.0865], ["Ga", 0.2556, 0.2392, 0.09], ["Ga", 0.9995, 0.4993, 0.0901], ["Ga", 0.2518, 0.7511, 0.0885], ["Ga", 0.5097, 0.9971, 0.0882], ["Ga", 0.7495, 0.2553, 0.0868], ["Ga", 0.4967, 0.5057, 0.09], ["Ga", 0.7424, 0.7571, 0.0892], ["As", 0.1309, 0.3678, 0.0481], ["As", 0.3848, 0.1239, 0.0428], ["As", 0.1439, 0.892, 0.0439], ["As", 0.3747, 0.6256, 0.0415], ["As", 0.6248, 0.3939, 0.0455], ["As", 0.8813, 0.1427, 0.0376], ["As", 0.6201, 0.8711, 0.041], ["As", 0.8668, 0.6223, 0.0482], ["Ga", 0.0073, 0.287, 0.9932], ["Ga", 0.3058, 0.9732, 0.9941], ["Ga", 0.999, 0.7604, 0.0169], ["Ga", 0.2724, 0.4655, 0.0039], ["Ga", 0.5093, 0.2618, 0.0024], ["Ga", 0.7718, 0.9829, 0.003], ["Ga", 0.4843, 0.717, 0.9816], ["Ga", 0.7119, 0.5496, 0.9983], ["O", 0.8548, 0.9686, 0.8122], ["Ta", 0.3905, 0.8574, 0.534], ["O", 0.5255, 0.3997, 0.9009], ["O", 0.6432, 0.1229, 0.4698], ["Ta", 0.3805, 0.4636, 0.92], ["O", 0.0643, 0.7116, 0.7592], ["Ta", 0.737, 0.9135, 0.7658], ["Ta", 0.3435, 0.5816, 0.6998], ["Ta", 0.7289, 0.4541, 0.6255], ["O", 0.7882, 0.8585, 0.6647], ["O", 0.8706, 0.8261, 0.7431], ["O", 0.2856, 0.2679, 0.7832], ["O", 0.2338, 0.3003, 0.5004], ["O", 0.2206, 0.5943, 0.6467], ["Ta", 0.875, 0.8375, 0.9258], ["O", 0.7794, 0.6016, 0.648], ["Ta", 0.2398, 0.5095, 0.5949], ["O", 0.8781, 0.4208, 0.8849], ["O", 0.4262, 0.6067, 0.9379], ["Al", 0.6371, 0.8763, 0.6743], ["O", 0.2451, 0.716, 0.8163], ["O", 0.7737, 0.7712, 0.4912], ["O", 0.9128, 0.6742, 0.9337], ["O", 0.5887, 0.357, 0.6051], ["Ta", 0.1585, 0.2746, 0.5521], ["O", 0.6914, 0.1606, 0.6609], ["Ta", 0.4178, 0.9248, 0.903], ["Ta", 0.8935, 0.3753, 0.8303], ["Ta", 0.1897, 0.8305, 0.7643], ["O", 0.0916, 0.2091, 0.9501], ["O", 0.2464, 0.7271, 0.7088], ["O", 0.9768, 0.728, 0.8349], ["Ta", 0.8611, 0.3693, 0.5256], ["O", 0.5306, 0.9885, 0.6679], ["O", 0.531, 0.04, 0.9117], ["Ta", 0.1894, 0.1565, 0.9088], ["O", 0.2848, 0.0455, 0.9378], ["O", 0.68, 0.5765, 0.8752], ["O", 0.0715, 0.3579, 0.8313], ["O", 0.3263, 0.7805, 0.4892], ["O", 0.981, 0.4289, 0.965], ["O", 0.4603, 0.6075, 0.661], ["O", 0.376, 0.7805, 0.5889], ["Ta", 0.5032, 0.6814, 0.6042], ["O", 0.5384, 0.7405, 0.542], ["Ta", 0.5405, 0.1305, 0.6424], ["O", 0.098, 0.6576, 0.986], ["O", 0.258, 0.8467, 0.8896], ["O", 0.7474, 0.2375, 0.5395], ["O", 0.999, 0.2719, 0.5373], ["O", 0.4978, 0.477, 0.5089], ["Ta", 0.9866, 0.0606, 0.818], ["Al", 0.6584, 0.1077, 0.9318], ["O", 0.9869, 0.9532, 0.5704], ["O", 0.3182, 0.4972, 0.8624], ["O", 0.1375, 0.9368, 0.7216], ["O", 0.0776, 0.0501, 0.6469], ["O", 0.0399, 0.0995, 0.7656], ["Al", 0.1554, 0.7365, 0.6628], ["O", 0.1185, 0.3952, 0.594], ["O", 0.6301, 0.5712, 0.5846], ["O", 0.3929, 0.3668, 0.9738], ["Ta", 0.8532, 0.7158, 0.6843], ["O", 0.7606, 0.3649, 0.6743], ["O", 0.377, 0.0148, 0.8495], ["O", 0.1868, 0.1351, 0.5792], ["O", 0.2556, 0.9392, 0.5511], ["O", 0.8969, 0.8624, 0.9867], ["O", 0.203, 0.1951, 0.7043], ["Ta", 0.7796, 0.218, 0.709], ["O", 0.731, 0.4498, 0.9532], ["O", 0.3452, 0.898, 0.7732], ["O", 0.413, 0.1065, 0.7447], ["O", 0.2142, 0.4831, 0.9471], ["O", 0.4807, 0.4463, 0.809], ["Ta", 0.1317, 0.9758, 0.5945], ["O", 0.8434, 0.4093, 0.5891], ["O", 0.9083, 0.5132, 0.7984], ["O", 0.7832, 0.7468, 0.5655], ["O", 0.1205, 0.107, 0.4692], ["Ta", 0.5863, 0.3244, 0.7924], ["O", 0.5108, 0.3231, 0.7378], ["O", 0.4047, 0.5378, 0.5867], ["O", 0.0124, 0.8768, 0.898], ["O", 0.1112, 0.9084, 0.811], ["O", 0.1831, 0.6005, 0.5527], ["O", 0.3198, 0.3518, 0.5739], ["Ta", 0.8787, 0.8662, 0.532], ["O", 0.5505, 0.0878, 0.5858], ["Ta", 0.4831, 0.3829, 0.5573], ["Ta", 0.447, 0.0194, 0.7962], ["Ta", 0.9117, 0.6816, 0.7825], ["Ta", 0.2317, 0.3699, 0.8249], ["O", 0.6229, 0.6371, 0.4665], ["Ta", 0.0486, 0.5658, 0.9421], ["Ta", 0.6984, 0.3982, 0.9001], ["O", 0.7349, 0.2977, 0.758], ["O", 0.6385, 0.6781, 0.9767], ["O", 0.7617, 0.5092, 0.5201], ["O", 0.2389, 0.4961, 0.7882], ["O", 0.7088, 0.235, 0.9048], ["O", 0.9891, 0.4908, 0.5039], ["O", 0.9205, 0.9457, 0.4832], ["O", 0.7702, 0.9948, 0.943], ["O", 0.2703, 0.2832, 0.8833], ["O", 0.502, 0.688, 0.8246], ["Ta", 0.6884, 0.6577, 0.5296], ["O", 0.0069, 0.7128, 0.6673], ["O", 0.6344, 0.8406, 0.7277], ["Ta", 0.6415, 0.1134, 0.5334], ["O", 0.3126, 0.4212, 0.7038], ["O", 0.6148, 0.1598, 0.9808], ["O", 0.5221, 0.8091, 0.8882], ["O", 0.7501, 0.0611, 0.7362], ["O", 0.4162, 0.2184, 0.6653], ["O", 0.5294, 0.1835, 0.8108], ["O", 0.8374, 0.6134, 0.7308], ["Ta", 0.6483, 0.7211, 0.855], ["Ta", 0.1308, 0.7758, 0.8615], ["O", 0.742, 0.9871, 0.5412], ["O", 0.841, 0.3243, 0.4695], ["O", 0.7145, 0.3718, 0.8324], ["O", 0.1752, 0.8445, 0.6255], ["O", 0.4155, 0.6146, 0.7512], ["O", 0.5084, 0.2437, 0.5302], ["O", 0.0949, 0.0957, 0.8667], ["O", 0.996, 0.7487, 0.529], ["O", 0.4053, 0.8628, 0.9645], ["O", 0.939, 0.1923, 0.6999], ["O", 0.1267, 0.6267, 0.4644], ["Al", 0.0688, 0.6229, 0.5166], ["Ta", 0.3785, 0.5911, 0.8096], ["O", 0.5926, 0.9463, 0.8013], ["Ta", 0.3612, 0.2551, 0.7236], ["O", 0.5887, 0.7849, 0.6343], ["O", 0.7553, 0.8197, 0.8863], ["O", 0.1185, 0.6317, 0.891], ["Ta", 0.0811, 0.0927, 0.7042], ["O", 0.7439, 0.746, 0.8045], ["O", 0.4924, 0.9777, 0.5077], ["O", 0.9034, 0.2041, 0.825]]}, "structure_after_r2scan": {"lattice_angstrom": [[11.336, 0.0, 0.0], [0.0, 11.336, 0.0], [0.0, 0.0, 31.649]], "sites_fractional": [["Ga", 0.0138, 0.011, 0.4453], ["Ga", 0.2115, 0.2203, 0.4508], ["Ga", 0.0138, 0.5036, 0.4453], ["Ga", 0.2358, 0.7247, 0.4435], ["Ga", 0.5173, 0.0154, 0.4511], ["Ga", 0.7363, 0.2264, 0.4386], ["Ga", 0.5197, 0.511, 0.4538], ["Ga", 0.7252, 0.7304, 0.4384], ["As", 0.1219, 0.3651, 0.4027], ["As", 0.3713, 0.1249, 0.4088], ["As", 0.1256, 0.8698, 0.4031], ["As", 0.3781, 0.6112, 0.4047], ["As", 0.616, 0.3722, 0.404], ["As", 0.8757, 0.1146, 0.3988], ["As", 0.6155, 0.8778, 0.4019], ["As", 0.874, 0.6178, 0.4023], ["Ga", 0.9952, 0.2479, 0.3568], ["Ga", 0.2516, 0.998, 0.3598], ["Ga", 0.9983, 0.7485, 0.3581], ["Ga", 0.2483, 0.4945, 0.3586], ["Ga", 0.4928, 0.2471, 0.3593], ["Ga", 0.7469, 0.9951, 0.3564], ["Ga", 0.4933, 0.7453, 0.3583], ["Ga", 0.7463, 0.4939, 0.3583], ["As", 0.125, 0.125, 0.3134], ["As", 0.375, 0.375, 0.3134], ["As", 0.125, 0.625, 0.3134], ["As", 0.375, 0.875, 0.3134], ["As", 0.625, 0.125, 0.3134], ["As", 0.875, 0.375, 0.3134], ["As", 0.625, 0.625, 0.3134], ["As", 0.875, 0.875, 0.3134], ["Ga", 0.0, 0.0, 0.2686], ["Ga", 0.25, 0.25, 0.2686], ["Ga", 0.0, 0.5, 0.2686], ["Ga", 0.25, 0.75, 0.2686], ["Ga", 0.5, 0.0, 0.2686], ["Ga", 0.75, 0.25, 0.2686], ["Ga", 0.5, 0.5, 0.2686], ["Ga", 0.75, 0.75, 0.2686], ["As", 0.125, 0.375, 0.2239], ["As", 0.375, 0.125, 0.2239], ["As", 0.125, 0.875, 0.2239], ["As", 0.375, 0.625, 0.2239], ["As", 0.625, 0.375, 0.2239], ["As", 0.875, 0.125, 0.2239], ["As", 0.625, 0.875, 0.2239], ["As", 0.875, 0.625, 0.2239], ["Ga", 0.0, 0.25, 0.1791], ["Ga", 0.25, 0.0, 0.1791], ["Ga", 0.0, 0.75, 0.1791], ["Ga", 0.25, 0.5, 0.1791], ["Ga", 0.5, 0.25, 0.1791], ["Ga", 0.75, 0.0, 0.1791], ["Ga", 0.5, 0.75, 0.1791], ["Ga", 0.75, 0.5, 0.1791], ["As", 0.125, 0.125, 0.1343], ["As", 0.375, 0.375, 0.1343], ["As", 0.125, 0.625, 0.1343], ["As", 0.375, 0.875, 0.1343], ["As", 0.625, 0.125, 0.1343], ["As", 0.875, 0.375, 0.1343], ["As", 0.625, 0.625, 0.1343], ["As", 0.875, 0.875, 0.1343], ["Ga", 0.0, 0.013, 0.0871], ["Ga", 0.2541, 0.2405, 0.0906], ["Ga", 0.9987, 0.4999, 0.0905], ["Ga", 0.2512, 0.751, 0.089], ["Ga", 0.5085, 0.9968, 0.0884], ["Ga", 0.7488, 0.2547, 0.0875], ["Ga", 0.4963, 0.5054, 0.0903], ["Ga", 0.7417, 0.7566, 0.0896], ["As", 0.1286, 0.3679, 0.0489], ["As", 0.3818, 0.1238, 0.0438], ["As", 0.1431, 0.8929, 0.0448], ["As", 0.3729, 0.6248, 0.0425], ["As", 0.6252, 0.3924, 0.0464], ["As", 0.8798, 0.142, 0.0385], ["As", 0.6183, 0.8696, 0.0412], ["As", 0.8651, 0.6215, 0.0487], ["Ga", 0.0043, 0.2863, 0.9946], ["Ga", 0.3023, 0.9723, 0.9958], ["Ga", 0.9982, 0.7604, 0.0187], ["Ga", 0.2713, 0.4646, 0.0057], ["Ga", 0.508, 0.2601, 0.004], ["Ga", 0.7701, 0.9826, 0.0044], ["Ga", 0.485, 0.7171, 0.9842], ["Ga", 0.7124, 0.5473, 0.9992], ["O", 0.8507, 0.9612, 0.8154], ["Ta", 0.3869, 0.8526, 0.5353], ["O", 0.5221, 0.3984, 0.9025], ["O", 0.6389, 0.1195, 0.4709], ["Ta", 0.3782, 0.4639, 0.9219], ["O", 0.0582, 0.708, 0.7618], ["Ta", 0.7322, 0.9094, 0.7687], ["Ta", 0.3362, 0.5716, 0.7016], ["Ta", 0.7194, 0.4469, 0.6262], ["O", 0.7743, 0.8491, 0.6676], ["O", 0.8634, 0.8211, 0.7455], ["O", 0.2835, 0.2623, 0.7851], ["O", 0.2256, 0.2994, 0.5016], ["O", 0.2115, 0.5833, 0.6492], ["Ta", 0.8712, 0.8347, 0.9279], ["O", 0.771, 0.5919, 0.6506], ["Ta", 0.2307, 0.5011, 0.5963], ["O", 0.8738, 0.4118, 0.8855], ["O", 0.4239, 0.6063, 0.94], ["Al", 0.6233, 0.8649, 0.6778], ["O", 0.2402, 0.7098, 0.8181], ["O", 0.765, 0.7729, 0.4926], ["O", 0.9105, 0.6725, 0.9366], ["O", 0.5793, 0.3537, 0.6054], ["Ta", 0.1474, 0.2673, 0.5523], ["O", 0.6771, 0.1485, 0.666], ["Ta", 0.4131, 0.9212, 0.9055], ["Ta", 0.8876, 0.3674, 0.8309], ["Ta", 0.1863, 0.8234, 0.7655], ["O", 0.0873, 0.2071, 0.9517], ["O", 0.2384, 0.7185, 0.7108], ["O", 0.9711, 0.7228, 0.8372], ["Ta", 0.8537, 0.3659, 0.5263], ["O", 0.515, 0.9748, 0.6698], ["O", 0.5267, 0.0354, 0.9145], ["Ta", 0.1843, 0.1533, 0.9106], ["O", 0.2815, 0.0439, 0.9398], ["O", 0.6774, 0.5738, 0.8775], ["O", 0.0667, 0.3525, 0.8318], ["O", 0.3201, 0.7775, 0.4909], ["O", 0.9777, 0.429, 0.967], ["O", 0.4525, 0.5897, 0.6624], ["O", 0.3696, 0.7727, 0.59], ["Ta", 0.4939, 0.6711, 0.6055], ["O", 0.533, 0.7362, 0.5444], ["Ta", 0.5303, 0.1166, 0.6446], ["O", 0.0977, 0.6567, 0.9884], ["O", 0.2532, 0.8436, 0.8914], ["O", 0.737, 0.2361, 0.5405], ["O", 0.9876, 0.2638, 0.5382], ["O", 0.49, 0.4661, 0.5092], ["Ta", 0.9832, 0.0528, 0.8206], ["Al", 0.6544, 0.104, 0.9339], ["O", 0.9828, 0.9431, 0.5735], ["O", 0.3158, 0.4938, 0.8637], ["O", 0.1333, 0.933, 0.7247], ["O", 0.0774, 0.0418, 0.6496], ["O", 0.0333, 0.0941, 0.768], ["Al", 0.1478, 0.726, 0.6646], ["O", 0.1088, 0.3883, 0.5942], ["O", 0.6249, 0.5681, 0.5857], ["O", 0.3915, 0.3675, 0.9757], ["Ta", 0.8443, 0.7079, 0.6863], ["O", 0.7502, 0.355, 0.6748], ["O", 0.3731, 0.0113, 0.8516], ["O", 0.1748, 0.13, 0.5811], ["O", 0.2547, 0.9363, 0.5543], ["O", 0.8955, 0.8621, 0.9884], ["O", 0.1957, 0.1906, 0.7078], ["Ta", 0.7721, 0.2135, 0.711], ["O", 0.7267, 0.4442, 0.9545], ["O", 0.3424, 0.8892, 0.7762], ["O", 0.407, 0.0971, 0.7474], ["O", 0.212, 0.4822, 0.9491], ["O", 0.4748, 0.4386, 0.8089], ["Ta", 0.128, 0.9674, 0.5968], ["O", 0.8352, 0.4036, 0.5904], ["O", 0.9039, 0.5091, 0.8007], ["O", 0.7795, 0.7447, 0.5668], ["O", 0.1175, 0.1057, 0.4708], ["Ta", 0.5821, 0.3182, 0.7937], ["O", 0.5115, 0.3078, 0.7384], ["O", 0.3966, 0.5295, 0.5877], ["O", 0.0083, 0.8733, 0.8994], ["O", 0.1075, 0.9017, 0.8127], ["O", 0.1747, 0.5961, 0.5551], ["O", 0.3096, 0.3446, 0.5754], ["Ta", 0.8763, 0.8624, 0.5325], ["O", 0.5507, 0.0776, 0.588], ["Ta", 0.4721, 0.3731, 0.5574], ["Ta", 0.4448, 0.0109, 0.7988], ["Ta", 0.9057, 0.6763, 0.7852], ["Ta", 0.2273, 0.364, 0.8266], ["O", 0.6186, 0.6334, 0.4683], ["Ta", 0.0476, 0.565, 0.9448], ["Ta", 0.6945, 0.3935, 0.9014], ["O", 0.7365, 0.2955, 0.7606], ["O", 0.6377, 0.674, 0.977], ["O", 0.7582, 0.5081, 0.5219], ["O", 0.2339, 0.4906, 0.7899], ["O", 0.7029, 0.2308, 0.9065], ["O", 0.9847, 0.4847, 0.5047], ["O", 0.9204, 0.9435, 0.4845], ["O", 0.7674, 0.9933, 0.9446], ["O", 0.2649, 0.2795, 0.8848], ["O", 0.4982, 0.6791, 0.8271], ["Ta", 0.6842, 0.6564, 0.5308], ["O", 0.9988, 0.7066, 0.6699], ["O", 0.6247, 0.838, 0.7318], ["Ta", 0.6362, 0.1074, 0.5343], ["O", 0.3089, 0.4116, 0.7082], ["O", 0.614, 0.1566, 0.9832], ["O", 0.5152, 0.8041, 0.8903], ["O", 0.743, 0.0574, 0.7404], ["O", 0.4068, 0.2067, 0.6675], ["O", 0.5283, 0.1761, 0.812], ["O", 0.8291, 0.6081, 0.7331], ["Ta", 0.6439, 0.7175, 0.8573], ["Ta", 0.1263, 0.7728, 0.8634], ["O", 0.742, 0.986, 0.5422], ["O", 0.8313, 0.3205, 0.471], ["O", 0.7085, 0.367, 0.8342], ["O", 0.1707, 0.8359, 0.6282], ["O", 0.4096, 0.6112, 0.7525], ["O", 0.4961, 0.2308, 0.5324], ["O", 0.0909, 0.0895, 0.8687], ["O", 0.9902, 0.7426, 0.5282], ["O", 0.4004, 0.8607, 0.9667], ["O", 0.9304, 0.1838, 0.7011], ["O", 0.1249, 0.6206, 0.4654], ["Al", 0.0651, 0.6169, 0.5171], ["Ta", 0.3726, 0.5868, 0.8109], ["O", 0.5902, 0.9368, 0.8064], ["Ta", 0.3568, 0.2455, 0.7258], ["O", 0.5743, 0.7688, 0.6398], ["O", 0.7485, 0.8148, 0.8897], ["O", 0.1158, 0.6296, 0.8931], ["Ta", 0.0747, 0.0877, 0.7065], ["O", 0.7405, 0.7402, 0.8071], ["O", 0.4904, 0.9726, 0.509], ["O", 0.8992, 0.1961, 0.8283]]}, "definitions": "The barrier for holes is the channel's valence edge less the insulator's, and that for electrons is the insulator's conduction edge less the channel's. By our own rule, the glass's valence edge passes over one filled level for every 20 anions, which in oxides usually puts it 0.2 to 0.7 eV under the highest, and with nitrogen can put it further. Its conduction edge passes over up to as many empty levels that are spread over fewer than ten atoms.", "run_times": ["r²SCAN and HSE06 on the channel's crystal in our DFT code (8 atoms): 46 s on 16 vCPUs (Intel Xeon).", "melt, quench and vibrations of the glass with PET-MAD, 6 runs (102 atoms): 797 to 1,451 s each on 4 vCPUs (AMD EPYC, Intel Xeon).", "r²SCAN relaxation of the glass in our DFT code, 6 runs (102 atoms): 92 to 294 s each on 16 vCPUs (AMD EPYC).", "levels of the glass in our DFT code, once with HSE06 and twice with dielectric-dependent PBE0, 6 runs (102 atoms): 207 to 438 s each on 16 vCPUs (AMD EPYC, Intel Xeon).", "melt and quench of the insulator on the channel with PET-MAD, 10 runs (229 atoms): 661 to 1,435 s each on 16 vCPUs (AMD EPYC, Intel Xeon).", "r²SCAN relaxation of the stack in our DFT code, 10 runs (229 atoms): 190 to 694 s each on 16 vCPUs (AMD EPYC, Intel Xeon)."]}